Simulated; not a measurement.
{"formula": "Mn3Fe2Ge3", "space_group": "P6_3/mcm", "property": "magnetic ground state among collinear orders", "method": {"name": "r²SCAN", "program": "dft", "known_error": "On metals of V to Ni other than oxides and halides in our tests, it told rightly whether a magnet has a net moment or is an antiferromagnet in 82 of 96, made strong magnets' net moments 14% too large on average, and gave moments to 13 of 22 that have no magnetic order. Its competing phases and elements may have used one too. Put on one zero, their energies agreed within 0.13 meV per atom in nine of ten, but about one magnetic run in fifty ended in another state."}, "notes": ["The moments are spins alone, and a site's is that within a sphere whose radius is about 0.4 of its atom's shortest bond.", "Moments that are too large can reverse the polarisation's sign, as they do in iron.", "r²SCAN puts the magnetic metals Cr, Fe and Co too low in energy beside many of their compounds, so one that has been made can seem unstable, most of all where that element is among its competing phases.", "In our tests r²SCAN made most magnetic metals' net moments too large, a few by over half. A weak moment can be several times too large, and even a large one may not be real.", "r²SCAN's large moments on Mn made several metals' volumes over 5% too large in our tests."], "caution": "Some of these results are doubtful; see the notes after them.", "values": {"magnetic_order": "ferromagnetic", "kind_of_order_is_decided_in_this_method": true, "net_moment_μB_per_formula_unit": 14.55, "magnetisation_T": 1.55, "site_moments_μB": {"Mn": 3.45, "Fe": 2.38, "Ge": -0.14}, "spin_polarisation_at_fermi_level_percent": -34, "list_of_orders": [{"order": "parallel spins", "energy_meV_per_magnetic_atom": 0}, {"order": "spins opposed in none of the Fe–Fe pairs at 2.45 Å, none of the Mn–Mn pairs at 3.01 Å and 1/3 of the Fe–Mn pairs at 3.03 Å", "energy_meV_per_magnetic_atom": 39}, {"order": "spins opposed in half of the Fe–Fe pairs at 2.45 Å, half of the Mn–Mn pairs at 3.01 Å and 1/4 of the Fe–Mn pairs at 3.03 Å", "energy_meV_per_magnetic_atom": 108}, {"order": "Fe opposed to Mn (spins opposed in none of the Fe–Fe pairs at 2.45 Å, none of the Mn–Mn pairs at 3.01 Å and all of the Fe–Mn pairs at 3.03 Å)", "energy_meV_per_magnetic_atom": 128}, {"order": "spins opposed in all of the Fe–Fe pairs at 2.45 Å, 1/3 of the Mn–Mn pairs at 3.01 Å and half of the Fe–Mn pairs at 3.03 Å", "energy_meV_per_magnetic_atom": 201}]}, "structure": {"cell": {"a": 7.183, "c": 4.895}, "sites": [["Mn", "6g", 0.2432, 0, 0.25], ["Fe", "4d", "1/3", "2/3", 0], ["Ge", "6g", 0.6061, 0, 0.25]], "relaxed_in": "r²SCAN", "starting_structure": "a calculated one from the Alexandria database"}, "ground_state": {"method": "r²SCAN", "program": "dft", "energy_above_hull_meV_per_atom": 15}, "notes_on_the_results": {"notes": ["By their coarse meshes of k-points, the list's energies can be several meV off.", "The polarisation is averaged over about 0.1 eV, and is negative since it favours the minority spin.", "This is the lowest state found from 16 collinear starts. The list's distances and energies, per Mn or Fe atom, are from rougher runs with fewer k-points, on the structure relaxed from parallel spins. With the two compared states relaxed and with the full k-points, the best other state lies 34 meV per Mn or Fe atom higher. The list leaves out further states, from +125 up."]}}